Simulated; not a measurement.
{"formula": "Ba3Mg7Ag4", "space_group": "C2/m", "property": "relaxed structure and formation energy", "method": {"name": "r²SCAN", "program": "dft", "known_error": "On alloys and other crystals with few anions or none in our tests, it missed measured formation enthalpies by 0.05 eV per atom and volumes by 1.5% on average. Its competing phases and elements may have used any of our builds. Put on one zero, their energies agreed within 0.13 meV per atom in nine of ten, but about one magnetic run in fifty ended in another state."}, "notes": ["A learned potential took the relaxation's first steps, and DFT finished it. No distortion of lower symmetry was looked for, except any that an order of spins or orbitals brings, so the crystal may be unstable against one.", "The hull is built from a list of measured and predicted phases of these elements, in the same method. Most of those were relaxed by a learned potential and then loosely by DFT, which in a few left the potential's cell as it was.", "In our tests the cohesive energies of 22 transition metals missed by 0.4 eV per atom on average, and a compound carries its elements' errors in proportion.", "The states at the Fermi level are averaged over about 0.1 eV.", "A label such as Ba1 counts that element's sites, in the structure's order.", "The formation energy is relative to bcc Ba, hcp Mg and fcc Ag.", "Our list of phases has no other structure of this formula, so none was compared."], "values": {"formation_energy_eV_per_atom": -0.151, "energy_above_hull_meV_per_atom": 45, "cohesive_energy_eV_per_atom": 2.26, "band_gap_eV": 0.0, "states_at_fermi_level_per_eV_per_atom": 0.66, "unenhanced_sommerfeld_coefficient_mJ_per_K2_per_mol_of_atoms": 1.56, "density_g_per_cm3": 4.38, "volume_Å3_per_atom": 27.47, "magnetic_order": "none", "dimensions_of_bonding": 3, "is_polar": false, "nearest_neighbours_Å": {"Mg–Ag": 2.82, "Ba–Ag": 3.42}, "neighbours": {"Ba1": "6 Ag (2 at 3.42 and 4 at 3.71 Å) and 10 Mg (2 at 3.84, 4 at 3.92 and 4 at 4.01 Å)", "Ba2": "4 Ag (2 at 3.44 and 2 at 3.45 Å) and 10 Mg at 3.51 to 3.80 Å", "Mg1": "2 Ag at 2.95 Å (180° apart), 6 Mg (2 at 3.26 and 4 at 3.27 Å) and 4 Ba at 3.80 Å [cuboctahedron]", "Mg2": "3 Ag (2 at 2.88 and 1 at 3.01 Å), 3 Mg (1 at 3.26 and 2 at 3.27 Å) and 4 Ba (1 at 3.56, 2 at 3.61 and 1 at 3.84 Å) [2 more Mg at 3.69 Å]", "Mg3": "4 Ag (2 at 2.93, 1 at 3.06 and 1 at 3.13 Å), 3 Mg (1 at 3.17 and 2 at 3.61 Å) and 5 Ba (1 at 3.51, 2 at 3.55 and 2 at 3.92 Å)", "Mg4": "3 Ag (1 at 2.82 and 2 at 3.02 Å), 5 Mg (1 at 3.17 and 4 at 3.27 Å) and 4 Ba (1 at 3.56, 1 at 3.76 and 2 at 4.01 Å)", "Ag1": "6 Mg at 2.93 to 3.06 Å and 3 Ba (1 at 3.42 and 2 at 3.45 Å)", "Ag2": "5 Mg at 2.82 to 3.13 Å and 4 Ba (2 at 3.44 and 2 at 3.71 Å)"}, "lowest_mixture_of_other_formulas": [{"formula": "BaMg4Ag2", "space_group": "P4_2/mnm", "share_of_atoms": 0.5, "formation_energy_eV_per_atom": -0.191, "structure_is_from": "Alexandria"}, {"formula": "BaMg2Ag", "space_group": "Cmcm", "share_of_atoms": 0.429, "formation_energy_eV_per_atom": -0.19, "structure_is_from": "Alexandria"}, {"formula": "BaAg", "space_group": "Pnma", "share_of_atoms": 0.071, "formation_energy_eV_per_atom": -0.267, "structure_is_from": "the Materials Project"}], "energy_above_that_mixture_meV_per_atom": 45}, "structure": {"cell": {"a": 17.659, "b": 4.836, "c": 10.784, "beta": 123.37}, "sites": [["Ba", "2a", 0, 0, 0], ["Ba", "4i", 0.3025, 0, 0.2951], ["Mg", "2c", 0, 0, 0.5], ["Mg", "4i", 0.1559, 0, 0.4259], ["Mg", "4i", 0.3214, 0, 0.9874], ["Mg", "4i", 0.4933, 0, 0.6975], ["Ag", "4i", 0.1148, 0, 0.8279], ["Ag", "4i", 0.3393, 0, 0.7143]], "relaxed_in": "r²SCAN", "before_relaxation": {"source": "a calculated one from the Alexandria database", "space_group": "C2/m", "cell": {"a": 17.851, "b": 4.826, "c": 10.892, "beta": 123.72}, "sites": [["Ba", "2a", 0, 0, 0], ["Ba", "4i", 0.3051, 0, 0.2979], ["Mg", "2c", 0, 0, 0.5], ["Mg", "4i", 0.1562, 0, 0.4238], ["Mg", "4i", 0.3218, 0, 0.9845], ["Mg", "4i", 0.4934, 0, 0.7008], ["Ag", "4i", 0.1151, 0, 0.8296], ["Ag", "4i", 0.34, 0, 0.7182]]}}, "notes_on_the_results": {"notes": ["The relaxed crystal is itself among the listed phases, one from Alexandria.", "No moments survive from a start with parallel spins. The first, coarse run had moments, which died in the relaxation."]}, "run_times": {"relaxation_and_ground_state": ["The learned potential PET-MAD, first guess at the structure, which DFT may not use (14 atoms): 9 s on 4 vCPUs (Intel Xeon).", "r²SCAN single point, 2 runs (14 atoms): 22 s (96 k-points, light settings) and 33 s (36 k-points, spin-polarised) on 4 vCPUs (AMD EPYC).", "r²SCAN single point, 2 runs (14 atoms): 14 s (240 k-points) and 15 s (96 k-points, spin-polarised, light settings) on 16 vCPUs (AMD EPYC).", "r²SCAN relaxation, 2 runs (14 atoms, 120 k-points, spin-polarised, 5 steps): 38 to 45 s each on 16 vCPUs (AMD EPYC).", "r²SCAN single point with band energies (14 atoms, 135 k-points, bands at 178 k-points): 23 s on 16 vCPUs (AMD EPYC).", "Together these used 40 vCPU-minutes."]}}